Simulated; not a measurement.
{"material": "amorphous Si₄₈Al₃₃B₁₉ oxide", "family": "silicate glasses and oxynitrides", "design": {"base": "Si", "second": "B", "second_percent": 19, "third": "Al", "third_percent": 33, "fourth": null, "fourth_percent": 0, "nitrogen": 0}, "nominal_atomic_percent": {"Al": 12.04, "B": 6.93, "O": 63.5, "Si": 17.52}, "method": "One cell of this glass, which learned potentials quenched from the melt and DFT then relaxed. One cell's values scatter about the glass's. Springs kept the hot anions from pairing. So fast a quench leaves more disorder than a real glass has, and the composition may really crystallise or unmix. VASP then calculated the cells in r²SCAN+rVV10 at one k-point, without spin. A cell counts as relaxed if no force is over 0.15 eV/Å. A learned potential proposes how the ions follow a strain or a field, and directions in which it slides are pinned. That can leave one cell's modulus a fifth too high. The moduli are Voigt's averages, an upper bound. Neighbours are counted within 1.32 times the cation's usual distance to its three nearest anions, and their means are over the cations. The mean bond length averages each kind of bond's median. The formation energy is from the elements' crystals and molecules, whose runs had their own cutoff and k-meshes, with no correction. The electrons' responses are plain r²SCAN's. The spectrum is of independent electrons on a finer mesh, with the empty bands raised by HSE06's shift. Tauc's line is fitted where α is 30,000 to 200,000 per cm, and no gap is given where it ends well below the cells' lowest transitions. The index is at 633 nm, from ε∞ in a finite field, with that spectrum's dispersion.", "check_against_measurements": {"summary": "Against measurements on dense films and bulk glasses of oxides and oxynitrides, this method's mean error, and its root-mean-square error in a change, were: density 1% low and 5% (45 cases); Young's modulus 18% low and 21% (29 cases); index 1% high and 3% (34 cases); dielectric constant κ 3% low and 37% (76 cases); Tauc gap 13% low and 23% (31 cases, and 1 with no value). Over amorphous materials of all sorts, they were 1% high and 2% for 50 bond lengths, and 1% high and 13% for 53 coordination numbers. No formation energy or thermal conductivity was compared.", "properties": {"density": {"bar": "met", "least_change_taken_as_resolved": "12%"}, "Young's modulus": {"bar": "missed, with an error in a change of 21% (23% among films), against a bar of 11% and 64% for predicting no change", "least_change_taken_as_resolved": "26%"}, "refractive index": {"bar": "missed, with an error in a change of 4.1% among films, against a bar of 3.5% and 19% for predicting no change", "least_change_taken_as_resolved": "7%"}, "dielectric constant κ": {"bar": "missed, with an error in a change of 37% (45% among films), against a bar of 15% and 90% for predicting no change", "least_change_taken_as_resolved": "57%"}, "Tauc gap": {"bar": "missed, with an error in a change of 23%, against a bar of 9% and 39% for predicting no change", "least_change_taken_as_resolved": "26%"}, "mean bond length": {"bar": "missed, with an error in a change of 2.7% among films, against a bar of 2% and 22% for predicting no change", "least_change_taken_as_resolved": "4%"}, "mean coordination number": {"bar": "missed, with an error in a change of 13% (15% among films), against a bar of 10% and 69% for predicting no change", "least_change_taken_as_resolved": "17%"}}}, "atoms_in_the_cell": {"Al": 13, "B": 7, "O": 66, "Si": 18}, "density_g_per_cm3": 2.569, "youngs_modulus_gpa": 87.301, "mean_coordination": 3.974, "mean_bond_length_angstrom": 1.663, "formation_energy_ev_per_atom": -2.957, "static_dielectric_constant": 5.314, "refractive_index": 1.557, "tauc_gap_ev": 6.929, "bulk_modulus_gpa": 60.838, "shear_modulus_gpa": 34.62, "electronic_dielectric_constant": 2.395, "hse06_gap_between_levels_at_gamma_ev": 5.792, "failures": [], "structure_from_the_learned_potential": {"cubic_cell_side_angstrom": 10.876, "positions_angstrom": {"Al": [[6.3, 9.583, 3.444], [4.624, 6.61, 2.48], [1.308, 1.745, 0.785], [1.617, 0.513, 9.288], [8.407, 2.33, 7.939], [3.056, 8.341, 0.279], [9.2, 10.159, 3.495], [5.168, 1.073, 2.256], [6.153, 7.041, 4.691], [4.191, 2.165, 10.11], [5.95, 1.097, 7.781], [10.519, 3.245, 2.397], [8.517, 6.447, 6.144]], "B": [[0.149, 8.048, 10.408], [2.061, 3.891, 6.498], [6.147, 9.391, 6.477], [6.579, 3.006, 5.835], [2.426, 8.12, 3.044], [10.399, 0.781, 7.459], [5.269, 4.649, 0.35]], "O": [[10.765, 6.067, 4.964], [4.787, 5.345, 1.408], [3.13, 4.611, 6.025], [6.345, 9.918, 10.096], [5.396, 3.54, 5.436], [10.658, 2.772, 0.631], [1.178, 2.233, 2.55], [10.14, 10.752, 2.18], [2.441, 1.785, 10.314], [4.719, 5.806, 4.187], [10.2, 8.846, 0.3], [2.57, 9.343, 3.593], [5.665, 7.837, 3.152], [3.298, 7.764, 7.674], [9.411, 7.893, 6.533], [5.211, 1.181, 0.346], [5.195, 6.095, 8.385], [0.472, 4.468, 9.819], [6.768, 2.651, 7.177], [0.373, 1.274, 8.396], [9.501, 1.602, 6.859], [3.401, 9.82, 6.029], [6.06, 8.501, 7.544], [9.068, 2.576, 2.969], [3.27, 7.715, 1.984], [3.459, 1.482, 2.127], [4.846, 10.737, 3.899], [7.927, 6.687, 8.166], [6.082, 10.708, 6.629], [9.024, 3.209, 9.27], [10.363, 7.347, 9.403], [9.183, 4.859, 0.411], [4.51, 3.77, 10.572], [0.693, 0.206, 0.076], [10.229, 9.588, 4.713], [8.82, 0.123, 10.795], [6.593, 4.851, 10.827], [1.586, 7.154, 3.447], [2.272, 10.045, 8.454], [6.319, 8.822, 5.216], [6.598, 6.263, 6.232], [0.621, 5.628, 7.453], [0.897, 3.74, 5.738], [7.604, 6.25, 1.995], [7.783, 0.312, 3.79], [2.049, 3.544, 7.82], [4.191, 7.468, 10.238], [3.754, 9.921, 0.251], [5.916, 10.288, 1.799], [7.994, 7.148, 10.582], [4.532, 1.47, 8.585], [8.04, 8.856, 2.939], [10.0, 7.157, 2.705], [3.298, 3.507, 3.755], [2.568, 0.997, 4.542], [7.575, 2.718, 5.001], [7.951, 6.7, 4.398], [0.294, 4.805, 2.714], [1.138, 8.578, 6.432], [10.35, 10.301, 7.25], [1.455, 7.995, 10.642], [2.664, 5.688, 9.163], [7.506, 0.882, 8.718], [6.35, 2.209, 2.754], [9.187, 4.834, 6.435], [8.47, 9.182, 8.931]], "Si": [[9.995, 3.797, 10.364], [8.42, 7.265, 2.944], [1.441, 4.844, 8.614], [7.712, 1.959, 3.569], [4.168, 4.366, 4.82], [10.763, 4.976, 6.158], [2.627, 2.094, 3.344], [10.159, 10.414, 0.64], [0.258, 6.235, 3.41], [7.811, 10.456, 9.656], [3.791, 6.783, 8.867], [2.476, 9.08, 7.188], [8.765, 7.634, 9.251], [7.814, 5.736, 0.476], [10.467, 9.071, 6.21], [6.356, 6.921, 7.694], [5.266, 10.417, 0.293], [3.368, 10.43, 4.538]]}}, "structure_relaxed_by_dft": {"cubic_cell_side_angstrom": 10.872, "positions_angstrom": {"Al": [[6.291, 9.605, 3.402], [4.624, 6.617, 2.46], [1.497, 1.696, 0.924], [1.618, 0.524, 9.352], [8.472, 2.365, 7.913], [3.073, 8.353, 0.27], [9.154, 10.162, 3.49], [4.995, 1.039, 2.247], [6.157, 7.061, 4.665], [4.185, 2.214, 10.052], [6.026, 1.126, 7.76], [10.428, 3.207, 2.363], [8.508, 6.455, 6.145]], "B": [[0.176, 8.05, 10.4], [2.071, 3.892, 6.489], [6.142, 9.421, 6.444], [6.613, 3.021, 5.806], [2.411, 8.082, 3.037], [10.407, 0.794, 7.486], [5.289, 4.649, 0.34]], "O": [[10.787, 6.084, 4.984], [4.813, 5.351, 1.399], [3.132, 4.608, 5.993], [6.378, 10.019, 10.079], [5.425, 3.572, 5.448], [10.76, 2.716, 0.64], [1.058, 2.232, 2.691], [10.136, 10.743, 2.209], [2.464, 1.81, 10.306], [4.716, 5.799, 4.159], [10.232, 8.857, 0.304], [2.477, 9.298, 3.625], [5.678, 7.838, 3.119], [3.265, 7.768, 7.708], [9.409, 7.885, 6.564], [5.112, 1.223, 0.373], [5.191, 6.107, 8.369], [0.514, 4.468, 9.847], [6.84, 2.678, 7.147], [0.342, 1.254, 8.478], [9.58, 1.657, 6.825], [3.421, 9.77, 6.031], [6.05, 8.525, 7.513], [8.916, 2.54, 2.802], [3.292, 7.757, 1.978], [3.21, 1.429, 2.091], [4.747, 10.723, 3.836], [7.91, 6.693, 8.163], [6.105, 10.741, 6.597], [9.081, 3.21, 9.266], [10.382, 7.352, 9.392], [9.225, 4.766, 0.469], [4.511, 3.81, 10.523], [0.789, 0.189, 0.162], [10.148, 9.626, 4.75], [8.9, 0.155, 10.769], [6.633, 4.804, 10.846], [1.631, 7.044, 3.39], [2.266, 10.086, 8.447], [6.29, 8.85, 5.176], [6.591, 6.292, 6.212], [0.614, 5.606, 7.471], [0.901, 3.74, 5.737], [7.653, 6.198, 2.016], [7.683, 0.284, 3.722], [2.074, 3.543, 7.814], [4.223, 7.458, 10.258], [3.749, 9.937, 0.169], [5.854, 10.297, 1.768], [8.061, 7.077, 10.597], [4.609, 1.492, 8.568], [8.033, 8.853, 2.893], [10.025, 7.187, 2.724], [3.342, 3.416, 3.769], [2.51, 0.95, 4.595], [7.564, 2.689, 4.933], [7.965, 6.734, 4.403], [0.199, 4.765, 2.747], [1.119, 8.621, 6.434], [10.294, 10.307, 7.29], [1.483, 7.989, 10.631], [2.678, 5.682, 9.173], [7.594, 0.897, 8.667], [6.168, 2.183, 2.779], [9.175, 4.833, 6.424], [8.464, 9.161, 8.962]], "Si": [[10.066, 3.734, 10.387], [8.437, 7.266, 2.936], [1.459, 4.834, 8.626], [7.591, 1.941, 3.487], [4.188, 4.355, 4.806], [10.76, 4.973, 6.162], [2.509, 2.072, 3.428], [10.213, 10.426, 0.664], [0.248, 6.206, 3.415], [7.872, 10.488, 9.643], [3.794, 6.784, 8.884], [2.465, 9.09, 7.206], [8.778, 7.613, 9.252], [7.87, 5.667, 0.502], [10.431, 9.09, 6.235], [6.346, 6.943, 7.68], [5.253, 10.461, 0.251], [3.309, 10.38, 4.547]]}}, "run_times": ["melt and quench on the learned potential PET-MAD-S 1.6 (with VASP's single points, to correct its pressure), 6 runs (96 to 104 atoms): 3,022 to 6,952 s each on 4 vCPUs (AMD EPYC, Intel Xeon).", "r²SCAN+rVV10 relaxation in VASP, 6 runs (96 to 104 atoms): 202 to 1,063 s each on 16 vCPUs (AMD EPYC, Intel Xeon).", "r²SCAN response to a field in VASP, 4 runs (96 to 104 atoms): 623 to 1,383 s each on 16 vCPUs (AMD EPYC, Intel Xeon).", "r²SCAN+rVV10 force constants in VASP, 4 runs (96 to 104 atoms): 396 to 669 s each on 16 vCPUs (AMD EPYC, Intel Xeon).", "r²SCAN+rVV10 elastic constants in VASP, 6 runs (96 to 104 atoms): 616 to 1,638 s each on 16 vCPUs (AMD EPYC, Intel Xeon).", "HSE06 levels in VASP, 4 runs (96 to 104 atoms): 116 to 195 s each on 16 vCPUs (AMD EPYC, Intel Xeon).", "r²SCAN optical spectrum in VASP, 4 runs (96 to 104 atoms): 351 to 752 s each on 16 vCPUs (AMD EPYC, Intel Xeon).", "r²SCAN response to a field in VASP (again, by damped steps, as the Born charges had missed their sum rule), 3 runs (96 to 104 atoms): 858 to 1,808 s each on 16 vCPUs (AMD EPYC, Intel Xeon)."]}